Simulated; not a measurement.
{"series": "H replaced by F, on Ge(110), with one H on each top Ge atom", "what_changes": "the coverage", "about": "These values are gathered from the members' own records, and the series may have further members that aren't given here. A pair of members is compared in the methods that have both. The methods disagree on it if two put it in opposite orders, each by more than any stated margin, and it's otherwise too close to tell if one is within that margin. Signs are counted likewise. A percentage is null where the mean size is within the margin. Agreement between methods doesn't show that they're right.", "quantities": [{"quantity": "the mean energy of H(surface) + HF(g) → F(surface) + H₂(g), in eV", "methods_and_checks": ["r²SCAN+rVV10, on the lowest structures that a search on learned potentials and DFT's relaxations found. A mean or a change counts from the starting surface. RPBE, rev-vdW-DF2 and HSE06 are single points on the r²SCAN+rVV10 structures and lattice, and of those only rev-vdW-DF2 has dispersion. The cell keeps the untreated lattice, so a modified layer can be strained. Energies have no zero-point, thermal or spin–orbit terms, and none is a barrier. Against measurements, r²SCAN+rVV10 overbound atoms on metals by a mean 12% of their bonds (28% for halogens), where RPBE erred by 5%, and its shifts of levels were off by 38%. Both missed our marks. No binding energy was checked on a semiconductor."], "members": [{"member": "0.7 per nm², or 1/6 for each (1×1) cell of the unreconstructed face", "note": "The added atoms lie on the surface, and break none of its back bonds.", "r²SCAN+rVV10": -0.44, "RPBE": -0.36, "rev-vdW-DF2": -0.46, "HSE06": -0.23}, {"member": "2.2 per nm², or 1/2 for each (1×1) cell of the unreconstructed face", "note": "The added atoms lie on the surface, and break none of its back bonds.", "r²SCAN+rVV10": -0.43, "RPBE": -0.34, "rev-vdW-DF2": -0.45, "HSE06": -0.22}, {"member": "4.4 per nm², or 1 for each (1×1) cell of the unreconstructed face", "note": "The added atoms lie on the surface, and break none of its back bonds.", "r²SCAN+rVV10": -0.4, "RPBE": -0.3, "rev-vdW-DF2": -0.41, "HSE06": -0.19}, {"member": "6.6 per nm², or 3/2 for each (1×1) cell of the unreconstructed face", "note": "The added atoms lie on the surface, and break none of its back bonds.", "r²SCAN+rVV10": -0.32, "RPBE": -0.23, "rev-vdW-DF2": -0.34, "HSE06": -0.11}, {"member": "8.8 per nm², or 2 for each (1×1) cell of the unreconstructed face", "note": "The added atoms lie on the surface, and break none of its back bonds.", "r²SCAN+rVV10": -0.27, "RPBE": -0.16, "rev-vdW-DF2": -0.27, "HSE06": -0.05}], "agreement": {"margin": 0.03, "all methods": {"on_each_member's_sign": {"agree": 5, "disagree": 0}, "on_each_pair's_order": {"agree": 8, "disagree": 0, "too_close_to_tell": 2}}, "RPBE against r²SCAN+rVV10": {"on_each_member's_sign": {"agree": 5, "disagree": 0}, "on_each_pair's_order": {"agree": 8, "disagree": 0, "too_close_to_tell": 2}, "mean_difference": 0.094, "mean_absolute_difference_as_percent_of_the_mean_size": 25.3, "mean_absolute_difference_in_changes_between_members_as_percent_of_their_mean_size": 15.6}, "rev-vdW-DF2 against r²SCAN+rVV10": {"on_each_member's_sign": {"agree": 5, "disagree": 0}, "on_each_pair's_order": {"agree": 8, "disagree": 0, "too_close_to_tell": 2}, "mean_difference": -0.014, "mean_absolute_difference_as_percent_of_the_mean_size": 3.8, "mean_absolute_difference_in_changes_between_members_as_percent_of_their_mean_size": 11.1}, "HSE06 against r²SCAN+rVV10": {"on_each_member's_sign": {"agree": 5, "disagree": 0}, "on_each_pair's_order": {"agree": 8, "disagree": 0, "too_close_to_tell": 2}, "mean_difference": 0.212, "mean_absolute_difference_as_percent_of_the_mean_size": 57.0, "mean_absolute_difference_in_changes_between_members_as_percent_of_their_mean_size": 4.4}}}, {"quantity": "the rise of the vacuum level over the slab's inside, in eV", "methods_and_checks": ["r²SCAN+rVV10, on the lowest structures that a search on learned potentials and DFT's relaxations found. A mean or a change counts from the starting surface. RPBE, rev-vdW-DF2 and HSE06 are single points on the r²SCAN+rVV10 structures and lattice, and of those only rev-vdW-DF2 has dispersion. The cell keeps the untreated lattice, so a modified layer can be strained. Energies have no zero-point, thermal or spin–orbit terms, and none is a barrier. Against measurements, r²SCAN+rVV10 overbound atoms on metals by a mean 12% of their bonds (28% for halogens), where RPBE erred by 5%, and its shifts of levels were off by 38%. Both missed our marks. No binding energy was checked on a semiconductor."], "members": [{"member": "0.7 per nm², or 1/6 for each (1×1) cell of the unreconstructed face", "r²SCAN+rVV10": 0.22, "RPBE": 0.21, "rev-vdW-DF2": 0.21, "HSE06": 0.23}, {"member": "2.2 per nm², or 1/2 for each (1×1) cell of the unreconstructed face", "r²SCAN+rVV10": 0.64, "RPBE": 0.61, "rev-vdW-DF2": 0.62, "HSE06": 0.67}, {"member": "4.4 per nm², or 1 for each (1×1) cell of the unreconstructed face", "r²SCAN+rVV10": 1.24, "RPBE": 1.16, "rev-vdW-DF2": 1.2, "HSE06": 1.28}, {"member": "6.6 per nm², or 3/2 for each (1×1) cell of the unreconstructed face", "r²SCAN+rVV10": 1.9, "RPBE": 1.78, "rev-vdW-DF2": 1.84, "HSE06": 1.99}, {"member": "8.8 per nm², or 2 for each (1×1) cell of the unreconstructed face", "r²SCAN+rVV10": 2.59, "RPBE": 2.41, "rev-vdW-DF2": 2.49, "HSE06": 2.71}], "agreement": {"margin": 0.03, "all methods": {"on_each_member's_sign": {"agree": 5, "disagree": 0}, "on_each_pair's_order": {"agree": 10, "disagree": 0}}, "RPBE against r²SCAN+rVV10": {"on_each_member's_sign": {"agree": 5, "disagree": 0}, "on_each_pair's_order": {"agree": 10, "disagree": 0}, "mean_difference": -0.084, "mean_absolute_difference_as_percent_of_the_mean_size": 6.4, "mean_absolute_difference_in_changes_between_members_as_percent_of_their_mean_size": 7.2}, "rev-vdW-DF2 against r²SCAN+rVV10": {"on_each_member's_sign": {"agree": 5, "disagree": 0}, "on_each_pair's_order": {"agree": 10, "disagree": 0}, "mean_difference": -0.046, "mean_absolute_difference_as_percent_of_the_mean_size": 3.5, "mean_absolute_difference_in_changes_between_members_as_percent_of_their_mean_size": 3.7}, "HSE06 against r²SCAN+rVV10": {"on_each_member's_sign": {"agree": 5, "disagree": 0}, "on_each_pair's_order": {"agree": 10, "disagree": 0}, "mean_difference": 0.058, "mean_absolute_difference_as_percent_of_the_mean_size": 4.4, "mean_absolute_difference_in_changes_between_members_as_percent_of_their_mean_size": 4.7}}}, {"quantity": "the energy to take off GeF(g), in eV", "methods_and_checks": ["r²SCAN+rVV10. Each value is one local removal from the lowest structure that a search found, with ligands from within 5 Å. What stays behind was only relaxed, so a value is an upper bound, and can jump by several eV between members with the atom that was within reach and how well its hole heals. All the methods share those structures, so their agreement doesn't make such a jump a trend in etching. None has been checked against a measurement. RPBE, rev-vdW-DF2 and HSE06 are single points on the r²SCAN+rVV10 structures and lattice, and of those only rev-vdW-DF2 has dispersion. The cell keeps the untreated lattice, so a modified layer can be strained. Energies have no zero-point, thermal or spin–orbit terms, and none is a barrier."], "members": [{"member": "0.7 per nm², or 1/6 for each (1×1) cell of the unreconstructed face", "note": "Bonds cut: 3 Ge–Ge, 1 Ge–H and 1 Ge–F. It had none of its 1 ligand, and took 1 from other atoms.", "r²SCAN+rVV10": 4.49, "RPBE": 3.27, "rev-vdW-DF2": 3.82, "HSE06": 4.16}, {"member": "2.2 per nm², or 1/2 for each (1×1) cell of the unreconstructed face", "note": "Bonds cut: 3 Ge–Ge, 1 Ge–H and 1 Ge–F. It had none of its 1 ligand, and took 1 from other atoms.", "r²SCAN+rVV10": 4.47, "RPBE": 3.23, "rev-vdW-DF2": 3.79, "HSE06": 4.14}, {"member": "4.4 per nm², or 1 for each (1×1) cell of the unreconstructed face", "note": "Bonds cut: 3 Ge–Ge, 1 Ge–H and 1 Ge–F. It had none of its 1 ligand, and took 1 from other atoms.", "r²SCAN+rVV10": 4.41, "RPBE": 3.11, "rev-vdW-DF2": 3.72, "HSE06": 4.05}, {"member": "6.6 per nm², or 3/2 for each (1×1) cell of the unreconstructed face", "note": "Bonds cut: 3 Ge–Ge. It had 1 of its 1 ligand already.", "r²SCAN+rVV10": 4.13, "RPBE": 2.83, "rev-vdW-DF2": 3.41, "HSE06": 3.8}, {"member": "8.8 per nm², or 2 for each (1×1) cell of the unreconstructed face", "note": "Bonds cut: 3 Ge–Ge. It had 1 of its 1 ligand already.", "r²SCAN+rVV10": 3.99, "RPBE": 2.62, "rev-vdW-DF2": 3.22, "HSE06": 3.64}], "agreement": {"margin": 0.03, "all methods": {"on_each_member's_sign": {"agree": 5, "disagree": 0}, "on_each_pair's_order": {"agree": 9, "disagree": 0, "too_close_to_tell": 1}}, "RPBE against r²SCAN+rVV10": {"on_each_member's_sign": {"agree": 5, "disagree": 0}, "on_each_pair's_order": {"agree": 9, "disagree": 0, "too_close_to_tell": 1}, "mean_difference": -1.29, "mean_absolute_difference_as_percent_of_the_mean_size": 29.9, "mean_absolute_difference_in_changes_between_members_as_percent_of_their_mean_size": 26.9}, "rev-vdW-DF2 against r²SCAN+rVV10": {"on_each_member's_sign": {"agree": 5, "disagree": 0}, "on_each_pair's_order": {"agree": 9, "disagree": 0, "too_close_to_tell": 1}, "mean_difference": -0.706, "mean_absolute_difference_as_percent_of_the_mean_size": 16.4, "mean_absolute_difference_in_changes_between_members_as_percent_of_their_mean_size": 17.9}, "HSE06 against r²SCAN+rVV10": {"on_each_member's_sign": {"agree": 5, "disagree": 0}, "on_each_pair's_order": {"agree": 9, "disagree": 0, "too_close_to_tell": 1}, "mean_difference": -0.34, "mean_absolute_difference_as_percent_of_the_mean_size": 7.9, "mean_absolute_difference_in_changes_between_members_as_percent_of_their_mean_size": 6.0}}}, {"quantity": "the mean energy of H(surface) + HF(g) → F(surface) + H₂(g), with the RPA, in eV", "methods_and_checks": ["r²SCAN+rVV10, as for the other mean energy. The RPA is exact exchange and the random-phase approximation's correlation on PBEsol's orbitals, in the DFT code, as single points without spin on the r²SCAN+rVV10 structures, and rSE adds renormalised single excitations. The slabs have one shifted k-point, or 2×2 where that needed a large correction, and 10 Å or more of vacuum, and the response a cutoff of 200 eV, with the DFT code's own corrections for the mesh and that cutoff. A 2×2 mesh moved three such energies by at most 2%, and six with large corrections by 1 to 22% (about 0.02 eV at most). 400 eV moved three on Si(100) by about 1%. These values haven't been checked against measurements."], "members": [{"member": "0.7 per nm², or 1/6 for each (1×1) cell of the unreconstructed face", "r²SCAN+rVV10": -0.44, "RPA": -0.37, "RPA+rSE": -0.63}, {"member": "2.2 per nm², or 1/2 for each (1×1) cell of the unreconstructed face", "r²SCAN+rVV10": -0.43, "RPA": -0.36, "RPA+rSE": -0.62}, {"member": "4.4 per nm², or 1 for each (1×1) cell of the unreconstructed face", "r²SCAN+rVV10": -0.4, "RPA": -0.33, "RPA+rSE": -0.59}, {"member": "6.6 per nm², or 3/2 for each (1×1) cell of the unreconstructed face", "r²SCAN+rVV10": -0.32, "RPA": -0.25, "RPA+rSE": -0.52}, {"member": "8.8 per nm², or 2 for each (1×1) cell of the unreconstructed face", "r²SCAN+rVV10": -0.27, "RPA": -0.18, "RPA+rSE": -0.47}], "agreement": {"margin": 0.03, "all methods": {"on_each_member's_sign": {"agree": 5, "disagree": 0}, "on_each_pair's_order": {"agree": 8, "disagree": 0, "too_close_to_tell": 2}}, "RPA against r²SCAN+rVV10": {"on_each_member's_sign": {"agree": 5, "disagree": 0}, "on_each_pair's_order": {"agree": 8, "disagree": 0, "too_close_to_tell": 2}, "mean_difference": 0.074, "mean_absolute_difference_as_percent_of_the_mean_size": 19.9, "mean_absolute_difference_in_changes_between_members_as_percent_of_their_mean_size": 8.9}, "RPA+rSE against r²SCAN+rVV10": {"on_each_member's_sign": {"agree": 5, "disagree": 0}, "on_each_pair's_order": {"agree": 8, "disagree": 0, "too_close_to_tell": 2}, "mean_difference": -0.194, "mean_absolute_difference_as_percent_of_the_mean_size": 52.2, "mean_absolute_difference_in_changes_between_members_as_percent_of_their_mean_size": 6.7}}}, {"quantity": "the energy to take off GeF₂(g), in eV", "methods_and_checks": ["r²SCAN+rVV10. Each value is one local removal from the lowest structure that a search found, with ligands from within 5 Å. What stays behind was only relaxed, so a value is an upper bound, and can jump by several eV between members with the atom that was within reach and how well its hole heals. All the methods share those structures, so their agreement doesn't make such a jump a trend in etching. None has been checked against a measurement. RPBE, rev-vdW-DF2 and HSE06 are single points on the r²SCAN+rVV10 structures and lattice, and of those only rev-vdW-DF2 has dispersion. The cell keeps the untreated lattice, so a modified layer can be strained. Energies have no zero-point, thermal or spin–orbit terms, and none is a barrier."], "members": [{"member": "2.2 per nm², or 1/2 for each (1×1) cell of the unreconstructed face", "note": "Bonds cut: 3 Ge–Ge, 1 Ge–H and 2 Ge–F. It had none of its 2 ligands, and took 2 from other atoms. Its own record lists a doubt.", "r²SCAN+rVV10": 3.58, "RPBE": 2.13, "rev-vdW-DF2": 2.63, "HSE06": 3.24}, {"member": "4.4 per nm², or 1 for each (1×1) cell of the unreconstructed face", "note": "Bonds cut: 1 Ge–F and 3 Ge–Ge. It had 1 of its 2 ligands, and took 1 from other atoms.", "r²SCAN+rVV10": 3.33, "RPBE": 1.77, "rev-vdW-DF2": 2.4, "HSE06": 2.92}, {"member": "6.6 per nm², or 3/2 for each (1×1) cell of the unreconstructed face", "note": "Bonds cut: 3 Ge–Ge and 1 Ge–F. It had 1 of its 2 ligands, and took 1 from other atoms. Its own record lists a doubt.", "r²SCAN+rVV10": 2.37, "RPBE": 0.7, "rev-vdW-DF2": 1.35, "HSE06": 1.97}, {"member": "8.8 per nm², or 2 for each (1×1) cell of the unreconstructed face", "note": "Bonds cut: 3 Ge–Ge and 1 Ge–F. It had 1 of its 2 ligands, and took 1 from other atoms. Its own record lists a doubt.", "r²SCAN+rVV10": 2.06, "RPBE": 0.31, "rev-vdW-DF2": 0.99, "HSE06": 1.64}], "agreement": {"margin": 0.03, "all methods": {"on_each_member's_sign": {"agree": 4, "disagree": 0}, "on_each_pair's_order": {"agree": 6, "disagree": 0}}, "RPBE against r²SCAN+rVV10": {"on_each_member's_sign": {"agree": 4, "disagree": 0}, "on_each_pair's_order": {"agree": 6, "disagree": 0}, "mean_difference": -1.61, "mean_absolute_difference_as_percent_of_the_mean_size": 56.7, "mean_absolute_difference_in_changes_between_members_as_percent_of_their_mean_size": 18.3}, "rev-vdW-DF2 against r²SCAN+rVV10": {"on_each_member's_sign": {"agree": 4, "disagree": 0}, "on_each_pair's_order": {"agree": 6, "disagree": 0}, "mean_difference": -0.993, "mean_absolute_difference_as_percent_of_the_mean_size": 35.0, "mean_absolute_difference_in_changes_between_members_as_percent_of_their_mean_size": 8.9}, "HSE06 against r²SCAN+rVV10": {"on_each_member's_sign": {"agree": 4, "disagree": 0}, "on_each_pair's_order": {"agree": 6, "disagree": 0}, "mean_difference": -0.393, "mean_absolute_difference_as_percent_of_the_mean_size": 13.8, "mean_absolute_difference_in_changes_between_members_as_percent_of_their_mean_size": 4.5}}}, {"quantity": "the energy to take off GeF₄(g), in eV", "methods_and_checks": ["r²SCAN+rVV10. Each value is one local removal from the lowest structure that a search found, with ligands from within 5 Å. What stays behind was only relaxed, so a value is an upper bound, and can jump by several eV between members with the atom that was within reach and how well its hole heals. All the methods share those structures, so their agreement doesn't make such a jump a trend in etching. None has been checked against a measurement. RPBE, rev-vdW-DF2 and HSE06 are single points on the r²SCAN+rVV10 structures and lattice, and of those only rev-vdW-DF2 has dispersion. The cell keeps the untreated lattice, so a modified layer can be strained. Energies have no zero-point, thermal or spin–orbit terms, and none is a barrier."], "members": [{"member": "4.4 per nm², or 1 for each (1×1) cell of the unreconstructed face", "note": "Bonds cut: 4 Ge–F, 3 Ge–Ge and 1 Ge–H. It had none of its 4 ligands, and took 4 from other atoms.", "r²SCAN+rVV10": 4.79, "RPBE": 3.06, "rev-vdW-DF2": 3.8, "HSE06": 4.34}, {"member": "6.6 per nm², or 3/2 for each (1×1) cell of the unreconstructed face", "note": "Bonds cut: 3 Ge–Ge and 3 Ge–F. It had 1 of its 4 ligands, and took 3 from other atoms. Its own record lists a doubt.", "r²SCAN+rVV10": 3.01, "RPBE": 1.44, "rev-vdW-DF2": 2.21, "HSE06": 2.63}, {"member": "8.8 per nm², or 2 for each (1×1) cell of the unreconstructed face", "note": "Bonds cut: 3 Ge–F and 3 Ge–Ge. It had 1 of its 4 ligands, and took 3 from other atoms. Its own record lists a doubt.", "r²SCAN+rVV10": 2.68, "RPBE": 0.69, "rev-vdW-DF2": 1.51, "HSE06": 2.29}], "agreement": {"margin": 0.03, "all methods": {"on_each_member's_sign": {"agree": 3, "disagree": 0}, "on_each_pair's_order": {"agree": 3, "disagree": 0}}, "RPBE against r²SCAN+rVV10": {"on_each_member's_sign": {"agree": 3, "disagree": 0}, "on_each_pair's_order": {"agree": 3, "disagree": 0}, "mean_difference": -1.76, "mean_absolute_difference_as_percent_of_the_mean_size": 50.5, "mean_absolute_difference_in_changes_between_members_as_percent_of_their_mean_size": 19.9}, "rev-vdW-DF2 against r²SCAN+rVV10": {"on_each_member's_sign": {"agree": 3, "disagree": 0}, "on_each_pair's_order": {"agree": 3, "disagree": 0}, "mean_difference": -0.987, "mean_absolute_difference_as_percent_of_the_mean_size": 28.2, "mean_absolute_difference_in_changes_between_members_as_percent_of_their_mean_size": 17.5}, "HSE06 against r²SCAN+rVV10": {"on_each_member's_sign": {"agree": 3, "disagree": 0}, "on_each_pair's_order": {"agree": 3, "disagree": 0}, "mean_difference": -0.407, "mean_absolute_difference_as_percent_of_the_mean_size": 11.6, "mean_absolute_difference_in_changes_between_members_as_percent_of_their_mean_size": 3.3}}}]}